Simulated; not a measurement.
{"material": "amorphous Zr₇₄Si₂₆ oxide", "family": "optical oxide films and glasses", "design": {"base": "Zr", "second": "Si", "second_percent": 26, "third": null, "third_percent": 0, "fourth": null, "fourth_percent": 0}, "nominal_atomic_percent": {"O": 66.67, "Si": 8.67, "Zr": 24.67}, "method": "One cell of this glass, which learned potentials quenched from the melt and DFT then relaxed. One cell's values scatter about the glass's. Springs kept the hot anions from pairing. So fast a quench leaves more disorder than a real glass has, and the composition may really crystallise or unmix. VASP then calculated the cells in r²SCAN+rVV10 at one k-point, without spin. A cell counts as relaxed if no force is over 0.15 eV/Å. A learned potential proposes how the ions follow a strain or a field, and directions in which it slides are pinned. That can leave one cell's modulus a fifth too high. The moduli are Voigt's averages, an upper bound. Neighbours are counted within 1.32 times the cation's usual distance to its three nearest anions, and their means are over the cations. The mean bond length averages each kind of bond's median. The formation energy is from the elements' crystals and molecules, whose runs had their own cutoff and k-meshes, with no correction. The electrons' responses are plain r²SCAN's. The spectrum is of independent electrons on a finer mesh, with the empty bands raised by HSE06's shift. Tauc's line is fitted where α is 30,000 to 200,000 per cm, and no gap is given where it ends well below the cells' lowest transitions. The index is at 633 nm, from ε∞ in a finite field, with that spectrum's dispersion.", "check_against_measurements": {"summary": "Against measurements on dense films and bulk glasses of oxides and oxynitrides, this method's mean error, and its root-mean-square error in a change, were: density 1% low and 5% (45 cases); Young's modulus 18% low and 21% (29 cases); index 1% high and 3% (34 cases); dielectric constant κ 3% low and 37% (76 cases); Tauc gap 13% low and 23% (31 cases, and 1 with no value). Over amorphous materials of all sorts, they were 1% high and 2% for 50 bond lengths, and 1% high and 13% for 53 coordination numbers. No formation energy or thermal conductivity was compared.", "properties": {"density": {"bar": "met", "least_change_taken_as_resolved": "12%"}, "Young's modulus": {"bar": "missed, with an error in a change of 21% (23% among films), against a bar of 11% and 64% for predicting no change", "least_change_taken_as_resolved": "26%"}, "refractive index": {"bar": "missed, with an error in a change of 4.1% among films, against a bar of 3.5% and 19% for predicting no change", "least_change_taken_as_resolved": "7%"}, "dielectric constant κ": {"bar": "missed, with an error in a change of 37% (45% among films), against a bar of 15% and 90% for predicting no change", "least_change_taken_as_resolved": "57%"}, "Tauc gap": {"bar": "missed, with an error in a change of 23%, against a bar of 9% and 39% for predicting no change", "least_change_taken_as_resolved": "26%"}, "mean bond length": {"bar": "missed, with an error in a change of 2.7% among films, against a bar of 2% and 22% for predicting no change", "least_change_taken_as_resolved": "4%"}, "mean coordination number": {"bar": "missed, with an error in a change of 13% (15% among films), against a bar of 10% and 69% for predicting no change", "least_change_taken_as_resolved": "17%"}}}, "known_limit": "In the comparison with measurements, five of nine films with much La or Zr had a calculated κ of 1.6 to 1.8 times the measured one, though two of LaLuO₃ had a third too little. So a rise in κ that comes from adding either may not be real.", "atoms_in_the_cell": {"O": 68, "Si": 9, "Zr": 25}, "density_g_per_cm3": 4.709, "mean_coordination": 5.912, "mean_bond_length_angstrom": 2.047, "formation_energy_ev_per_atom": -3.446, "failures": ["It gave no elastic constants. They came out unstable, which this method's noise can cause."], "structure_from_the_learned_potential": {"cubic_cell_side_angstrom": 10.837, "positions_angstrom": {"O": [[3.014, 10.384, 4.079], [0.27, 7.95, 10.773], [1.736, 4.162, 10.239], [1.863, 8.563, 8.723], [4.371, 0.118, 7.972], [8.979, 4.79, 8.29], [1.177, 1.436, 5.371], [7.607, 10.447, 6.342], [1.876, 0.832, 7.85], [9.059, 3.821, 3.29], [6.385, 5.08, 7.255], [8.217, 7.573, 6.732], [2.939, 8.6, 1.661], [4.428, 9.307, 10.059], [8.265, 4.493, 5.605], [7.469, 2.805, 1.435], [5.371, 9.078, 3.592], [3.209, 9.363, 6.443], [9.525, 2.192, 5.332], [5.398, 7.452, 1.046], [1.912, 8.053, 3.979], [7.09, 0.317, 3.109], [4.137, 4.323, 8.873], [3.229, 6.082, 0.777], [2.963, 1.523, 10.423], [8.131, 6.14, 1.86], [0.505, 6.243, 8.684], [10.308, 9.194, 8.472], [4.97, 0.612, 5.417], [2.92, 5.201, 5.561], [0.25, 6.285, 2.391], [5.404, 4.496, 5.104], [6.738, 2.57, 6.33], [0.085, 4.376, 5.07], [6.918, 5.046, 10.237], [3.37, 2.636, 6.928], [1.121, 3.77, 7.597], [3.127, 6.69, 8.066], [10.223, 10.749, 6.441], [0.36, 2.194, 9.398], [8.155, 8.639, 4.054], [8.773, 0.488, 8.956], [9.197, 2.959, 10.51], [5.463, 2.329, 0.19], [10.36, 0.14, 3.777], [4.11, 0.527, 1.605], [0.644, 10.538, 10.187], [5.476, 6.948, 9.171], [6.287, 1.509, 8.927], [4.328, 6.753, 3.201], [10.226, 5.411, 0.215], [8.13, 7.841, 9.575], [1.189, 7.176, 6.334], [6.555, 10.638, 0.085], [4.813, 7.409, 6.309], [0.095, 3.24, 1.58], [9.138, 0.574, 1.005], [10.536, 8.993, 2.266], [2.964, 3.132, 1.696], [9.797, 6.799, 4.72], [5.337, 4.565, 1.634], [5.362, 2.474, 3.001], [6.372, 9.345, 8.393], [7.068, 6.534, 4.539], [1.545, 0.797, 1.71], [7.87, 8.661, 1.449], [3.195, 2.629, 4.406], [2.132, 4.973, 3.257]], "Si": [[2.927, 1.587, 1.254], [8.359, 7.356, 5.109], [5.883, 3.028, 1.578], [1.555, 7.107, 7.877], [6.747, 4.112, 5.963], [9.438, 3.731, 4.816], [3.855, 7.273, 1.692], [0.578, 8.998, 9.658], [10.481, 0.894, 5.19]], "Zr": [[6.243, 0.813, 7.01], [1.407, 4.803, 1.322], [1.581, 9.654, 2.695], [6.696, 7.478, 2.86], [9.782, 7.33, 1.265], [8.919, 4.246, 1.402], [10.778, 1.546, 0.481], [4.016, 4.167, 3.524], [8.344, 9.346, 7.783], [0.86, 6.341, 4.485], [1.853, 3.45, 5.68], [6.466, 8.653, 10.477], [4.949, 5.331, 10.398], [7.593, 6.059, 8.628], [8.743, 10.201, 2.718], [4.271, 8.661, 8.095], [7.683, 1.551, 10.425], [10.792, 0.482, 8.298], [4.792, 0.499, 10.018], [4.362, 5.486, 6.959], [10.673, 4.424, 9.21], [5.161, 0.358, 3.412], [3.807, 8.378, 4.724], [3.031, 0.583, 6.137], [2.47, 2.794, 8.779]]}}, "structure_relaxed_by_dft": {"cubic_cell_side_angstrom": 10.849, "positions_angstrom": {"O": [[3.046, 10.419, 4.106], [10.84, 8.023, 10.573], [1.763, 4.175, 10.266], [1.855, 8.549, 8.733], [4.324, 0.129, 8.034], [9.027, 4.819, 8.276], [1.172, 1.54, 5.305], [7.544, 10.327, 6.399], [1.8, 0.832, 7.8], [9.153, 4.357, 3.066], [6.472, 5.032, 7.284], [8.24, 7.533, 6.75], [2.893, 8.565, 1.71], [4.41, 9.284, 10.108], [8.279, 4.372, 5.493], [7.51, 2.705, 1.544], [5.359, 9.06, 3.634], [3.218, 9.395, 6.47], [9.534, 2.224, 4.557], [5.378, 7.479, 1.118], [1.894, 8.11, 4.061], [7.102, 0.28, 3.162], [4.18, 4.296, 8.909], [3.289, 6.004, 0.828], [2.95, 1.524, 10.452], [8.065, 6.301, 1.71], [0.541, 6.224, 8.709], [10.38, 9.322, 8.245], [4.997, 0.608, 5.466], [3.028, 5.208, 5.596], [0.454, 6.395, 2.321], [5.447, 4.418, 5.176], [6.827, 2.494, 6.448], [0.061, 4.38, 5.066], [7.034, 4.959, 10.36], [3.368, 2.624, 6.949], [1.135, 3.776, 7.598], [3.17, 6.692, 8.108], [9.988, 0.433, 6.421], [0.36, 2.238, 9.428], [8.185, 8.644, 4.081], [8.714, 0.397, 9.021], [9.141, 2.942, 10.454], [5.471, 2.372, 0.233], [10.539, 10.777, 3.835], [4.131, 0.527, 1.613], [0.594, 10.582, 10.138], [5.531, 6.824, 9.276], [6.256, 1.469, 9.0], [4.262, 6.722, 3.259], [10.216, 5.396, 0.237], [8.108, 7.857, 9.573], [1.239, 7.114, 6.343], [6.51, 10.627, 0.138], [4.848, 7.424, 6.367], [0.127, 3.174, 1.553], [9.145, 0.572, 1.053], [10.561, 9.005, 2.186], [3.003, 3.121, 1.729], [9.818, 6.807, 4.694], [5.442, 4.544, 1.738], [5.367, 2.434, 3.071], [6.311, 9.326, 8.454], [7.092, 6.521, 4.522], [1.55, 0.778, 1.716], [7.855, 8.762, 1.477], [3.262, 2.612, 4.476], [2.079, 4.839, 3.382]], "Si": [[2.932, 1.575, 1.276], [8.371, 7.347, 5.122], [5.922, 2.976, 1.661], [1.593, 7.076, 7.895], [6.803, 4.019, 6.004], [9.457, 3.845, 4.531], [3.832, 7.252, 1.738], [0.521, 9.075, 9.542], [10.504, 1.023, 5.024]], "Zr": [[6.231, 0.742, 7.089], [1.404, 4.722, 1.374], [1.546, 9.677, 2.767], [6.72, 7.521, 2.865], [9.848, 7.339, 1.253], [8.665, 4.373, 1.172], [10.788, 1.519, 0.492], [4.057, 4.161, 3.582], [8.313, 9.293, 7.854], [0.866, 6.364, 4.456], [1.866, 3.521, 5.658], [6.44, 8.65, 10.538], [4.977, 5.232, 10.487], [7.615, 6.032, 8.69], [8.768, 10.209, 2.733], [4.231, 8.686, 8.126], [7.675, 1.498, 10.478], [10.717, 0.618, 8.245], [4.769, 0.479, 10.079], [4.443, 5.49, 7.006], [10.708, 4.424, 9.229], [5.167, 0.328, 3.46], [3.812, 8.371, 4.782], [3.028, 0.639, 6.123], [2.478, 2.792, 8.789]]}}, "run_times": ["melt and quench on the learned potential PET-MAD-S 1.6 (with VASP's single points, to correct its pressure), 6 runs (99 to 102 atoms): 4,096 to 9,321 s each on 4 vCPUs (AMD EPYC, Intel Xeon).", "r²SCAN+rVV10 relaxation in VASP, 6 runs (99 to 102 atoms): 292 to 4,348 s each on 16 vCPUs (AMD EPYC).", "r²SCAN response to a field in VASP, 4 runs (99 to 102 atoms): 1,858 to 2,506 s each on 16 vCPUs (AMD EPYC, Intel Xeon).", "r²SCAN+rVV10 force constants in VASP, 4 runs (99 to 102 atoms): 558 to 764 s each on 16 vCPUs (AMD EPYC).", "r²SCAN+rVV10 elastic constants in VASP, 5 runs (99 to 102 atoms): 714 to 1,518 s each on 16 vCPUs (AMD EPYC, Intel Xeon).", "HSE06 levels in VASP, 4 runs (99 to 102 atoms): 163 to 373 s each on 16 vCPUs (AMD EPYC, Intel Xeon).", "r²SCAN optical spectrum in VASP, 4 runs (99 to 102 atoms): 785 to 1,400 s each on 16 vCPUs (AMD EPYC, Intel Xeon).", "r²SCAN+rVV10 elastic constants in VASP, with no result: 1,217 s on 16 vCPUs (AMD EPYC)."]}